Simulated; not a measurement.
{"formula": "(NH4)3Ta2(NH)3Cl7", "space_group": "Cmcm", "property": "band gap under pressure", "method": {"name": "r²SCAN+rVV10, from cells of slightly less and more volume with the shape and atoms relaxed, at 0 K", "program": "dft", "known_error": "In our tests of r²SCAN on nine mostly stiff crystals without moments, the gap's dE/d ln V was on average 1.0 eV from the measured one and its dE/dP 7 meV per GPa, though a soft crystal's error per GPa can be many times that."}, "notes": ["Its molecules, chains or layers are only weakly bound to one another, so the modulus, and any slope per GPa, is rough.", "The slopes leave out spin–orbit coupling, which can change them.", "The remaining notes are on the crystal's structure and ground state.", "The gap in r²SCAN+rVV10 is typically 20 to 30% too narrow, by our tests."], "caution": "Some of these results are doubtful; see the notes after them.", "structure": {"cell": {"a": 10.813, "b": 19.012, "c": 7.758}, "sites": [["Ta", "4a", 0, 0, 0], ["Ta", "4c", 0, 0.1746, 0.25], ["N", "4c", 0, 0.5989, 0.25], ["N", "4c", 0, 0.9681, 0.25], ["N", "8f", 0, 0.1054, 0.0687], ["N", "8g", 0.2613, 0.8597, 0.25], ["H", "4c", 0, 0.9147, 0.25], ["H", "8f", 0, 0.1373, 0.5374], ["H", "8f", 0, 0.4331, 0.6439], ["H", "8g", 0.0775, 0.6299, 0.25], ["H", "8g", 0.2045, 0.9028, 0.25], ["H", "8g", 0.1473, 0.3805, 0.25], ["H", "16h", 0.2486, 0.1704, 0.6426], ["Cl", "4c", 0, 0.4387, 0.25], ["Cl", "8e", 0.224, 0, 0], ["Cl", "8f", 0, 0.2686, 0.0225], ["Cl", "8g", 0.2243, 0.1871, 0.25]], "relaxed_in": "r²SCAN+rVV10", "starting_structure": "a measured one from the Crystallography Open Database"}, "values": {"gap_slope_with_pressure_meV_per_GPa": 27.1, "gap_slope_with_log_volume_eV": -0.52, "least_direct_gap_slope_with_log_volume_eV": -0.66, "hydrostatic_bulk_modulus_GPa": 19.3}, "ground_state": {"method": "r²SCAN+rVV10", "program": "dft", "energy_above_hull_meV_per_atom": 95, "band_gap_eV": 2.59, "band_gap_with_spin_orbit_eV": 2.5, "magnetic_order": "none"}, "notes_on_the_results": {"notes": ["With 2% less and more volume (steps of 0.02 in ln V), and the shape and atoms relaxed, the pressure changes by +0.41 and −0.36 GPa, which is a bulk modulus of 19.3 GPa. Each 1% of volume changes a by 0.62%, b by 0.20% and c by 0.18%.", "The r²SCAN+rVV10 gap changes by +9 meV when squeezed and by −12 meV when stretched, so dE/d ln V is −0.52 eV and dE/dP is 27.1 meV per GPa.", "The least direct gap changes by +11 meV when squeezed and by −15 meV when stretched, so its dE/d ln V is −0.66 eV and its dE/dP is 34.0 meV per GPa.", "A small strain leads to a lower energy, so the structure may be unstable, and these results are for it with its symmetry kept.", "A slope of under 1 eV in the volume is within the method's error, so even its sign is unsure.", "The remaining notes are on the crystal's structure and ground state.", "The crystal's relaxation moved far from the starting structure.", "Its volume ends 6% larger and its cell's a ends 6% longer than in the measured structure from which it began, which is beyond the usual error."]}, "run_times": {"this_property": ["r²SCAN+rVV10 relaxation in a fixed cell, 6 runs (60 atoms, 48 k-points): from 16 s (2 steps) to 55 s (6 steps) on 16 vCPUs, summing to 3.6 min.", "r²SCAN+rVV10 single point with band energies, 3 runs (60 atoms, 16 k-points, bands at 26 k-points): 12 to 26 s each on 16 vCPUs, summing to 50 s.", "Together these used 72 vCPU-minutes."]}}